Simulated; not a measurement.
{"formula": "C11H8Cl2N2OZn", "space_group": "C2/c", "property": "refractive index and optical absorption", "method": {"name": "r²SCAN+rVV10 by independent particles, moved to HSE06's gap, without excitons, local fields, phonons or spin–orbit coupling", "program": "dft", "known_error": "In our tests on 54 crystals with direct gaps over 1.2 eV, it missed the refractive index measured below the gap by 3% on average, while Abbe numbers were about a quarter too high, and absorption near the edge was often only half the measured."}, "notes": ["Local fields would lower the index and the absorption most for light polarised perpendicular to its chains.", "The remaining notes are on the crystal's structure and ground state.", "The gap in r²SCAN+rVV10 is typically 20 to 30% too narrow, by our tests."], "values": {"refractive_index_at_long_wavelengths": 1.77, "electronic_permittivity": 3.13, "refractive_index_at_589_nm": 1.81, "refractive_index_at_589_nm_by_polarisation": {"at 43° from a": 1.67, "along b": 1.82, "at 45° from c": 1.93}, "birefringence_at_long_wavelengths": 0.243, "birefringence_at_589_nm": 0.266, "abbe_number": 26, "onset_of_direct_absorption_at_1_per_μm_eV": 4.27, "onset_above_band_gap_eV": 0.12, "onset_of_direct_absorption_at_10_per_μm_eV": 4.76, "direct_absorption_at_589_nm_per_μm": 0, "efficiency_of_an_ideal_solar_cell_0.5_μm_thick_by_direct_absorption_percent": 0.0}, "structure": {"cell": {"a": 9.552, "b": 15.36, "c": 7.836, "beta": 92.56}, "sites": [["N", "8f", 0.1002, 0.2081, 0.1022], ["H", "8f", 0.067, 0.2016, 0.5738], ["H", "8f", 0.1172, 0.4222, 0.8694], ["H", "8f", 0.2288, 0.2955, 0.7283], ["H", "8f", 0.2524, 0.0069, 0.884], ["Zn", "4e", 0, 0.296, 0.25], ["C", "4e", 0, 0.9473, 0.25], ["C", "8f", 0.0332, 0.1729, 0.965], ["C", "8f", 0.0849, 0.1002, 0.8836], ["C", "8f", 0.212, 0.0645, 0.9442], ["C", "8f", 0.2227, 0.1741, 0.159], ["C", "8f", 0.2169, 0.3969, 0.9182], ["O", "4e", 0, 0.0266, 0.25], ["Cl", "8f", 0.1498, 0.3658, 0.4244]], "relaxed_in": "r²SCAN+rVV10", "starting_structure": "a measured one from the Crystallography Open Database"}, "ground_state": {"method": "r²SCAN+rVV10", "program": "dft", "energy_above_hull_meV_per_atom": 247, "magnetic_order": "none"}, "notes_on_the_results": {"notes": ["Every transition is moved up by 1.15 eV, which makes the least direct gap 4.15 eV, as in HSE06. That is also its band gap.", "The transition across r²SCAN+rVV10's least direct gap, at Γ, is weak: its Kane energy 2|p|²/m is 0.06 eV, as a mean over polarisations. The first transition at that point whose mean Kane energy is 1 eV or more lies 1.20 eV higher.", "Some polarisation reaches 1 per μm at 4.18 eV, and at 4.66 eV all of them do, a spread of 0.49 eV. The first polarisation lies along b and the last at 23° from a, 90° apart.", "Up to 11 eV, the mean ε₂, smoothed, has peaks of 4.0 at 6.0 eV and 3.4 at 6.6 eV.", "The onsets share the error of HSE06's gap. In our tests on crystals other than halides to which it gave 4 to 6 eV, HSE06 missed 14 measured band gaps by 0.4 eV on average, nearly always too narrow, and 28 edges of absorption by as much, either way.", "The remaining notes are on the crystal's structure and ground state.", "Its volume ends 6% smaller than in the measured structure from which it began. The calculation leaves out thermal and zero-point expansion."]}, "run_times": {"this_property": ["HSE06 single point with band energies (50 atoms, 3×3×3 k-mesh, bands at 5 k-points): 34 s on 32 vCPUs (AMD EPYC).", "r²SCAN+rVV10 single point with independent-particle optics, 2 runs (50 atoms, 36 k-points): 26 s (1 k-point for the optics, 73 empty bands) and 4.8 min (132 empty bands) on 16 vCPUs (AMD EPYC).", "Together these used 1.7 vCPU-hours."]}}